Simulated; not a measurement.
{"formula": "SrCa5S6", "space_group": "C2/m", "property": "point defect", "of": {"defect": "La on Sr's site"}, "method": {"name": "r²SCAN supercell at one k-point, searched from several starting structures in PBEsol, corrected for its size, and set against HSE06's band edges", "program": "VASP 6.6.1, with our DFT code for the band edges and the permittivity, and pydefect 0.10.1 for the correction"}, "notes": ["The remaining notes are on the crystal's structure and ground state.", "The gap in r²SCAN is typically 20 to 30% too narrow, by our tests."], "caution": "Some of these results are doubtful; see the notes after them.", "values": {"host_band_gap_eV": 3.42, "stable_charges": [1, 0], "further_charges_may_be_stable": true, "transition_levels": [{"charges": "+1/0", "above_valence_band_eV": 3.38, "below_conduction_band_eV": 0.05, "kind": "shallow donor"}], "formation_energy_with_fermi_level_at_valence_band_top_eV": {"+1": -2.73, "0": 0.65}, "formation_energy_with_fermi_level_in_mid_gap_eV": -1.01, "growth_for_these_energies": {"favours_the_defect": "most", "chemical_potentials_from_elements_at_0_K_eV": {"La": 0.0, "Sr": -0.06}, "in_equilibrium_with": ["the phases into which the crystal would decompose, in its place", "solid SrS from the Materials Project", "solid LaS from the Materials Project"]}}, "structure": {"cell": {"a": 7.053, "b": 12.215, "c": 7.05, "beta": 109.49}, "sites": [["Sr", "2a", 0, 0, 0], ["Ca", "2d", 0, 0.5, 0.5], ["Ca", "4g", 0, 0.3331, 0], ["Ca", "4h", 0, 0.1664, 0.5], ["S", "4i", 0.2561, 0, 0.7447], ["S", "8j", 0.2446, 0.3294, 0.746]], "relaxed_in": "r²SCAN", "starting_structure": "a calculated one from the Alexandria database"}, "ground_state": {"method": "r²SCAN", "program": "our DFT code", "energy_above_hull_meV_per_atom": 10, "magnetic_order": "none"}, "notes_on_the_results": {"notes": ["Charges from +1 to −3 were calculated, in a supercell of 48 atoms whose images lie 10.8 Å apart. There, at one mean-value k-point, away from Γ, VASP relaxed 18 defect structures with PBEsol, and then, with r²SCAN, the best at each charge that the defect held. A relaxation stops, often at its first step in the second functional, once it is predicted to gain under 4 meV more in the first or 8 meV in the second, and that gain is counted. One that runs out of steps may have up to 50 meV left. The size correction (after Kumagai and Oba) uses a static permittivity of 11.0.", "Aligned by the mean electrostatic potential, HSE06's valence-band top lies 0.40 eV below r²SCAN's, and its conduction-band bottom 0.20 eV above r²SCAN's, whose gap is 2.82 eV with the supercell's settings. Unless it is said below, a deep level stays put while those edges move, so its depth changes by that edge's shift.", "The level (+1/0) is shallow: no deeper state of its electron was found by a search that began in PBEsol, and a hydrogen-like model with a calculated band mass of 0.43 free-electron masses binds it by roughly 0.048 eV.", "At a charge of +1, it has 6 S at 2.88 Å, where Sr had 6 S at 2.94 Å.", "These energies put the crystal 10 meV per atom above its competing phases of other formulas, which is within the functional's error, so it is taken as level with them, which narrows the chemical potentials' range or fixes them.", "Where La has a partly filled d or f shell, its levels are less sure, since r²SCAN misplaces such a shell. At a charge of −1 the extra electrons spread widely from each of the search's usual starting structures that settled in PBEsol, whose conduction band lies too low. So three distorted starting structures were relaxed again at a k-point where that band lies 0.42 eV higher. None gave a settled structure with those electrons localised in the gap. A DX centre isn't ruled out.", "With the Fermi level at the valence-band top, the formation energy is 4.57 eV at a charge of −1, 8.59 eV at −2 and 13.00 eV at −3. By these runs those charges are never stable, and in a larger cell the defect may not keep them.", "With the Fermi level less than 2.73 eV above the valence-band top its energy is below zero, so it would form until it had pushed the Fermi level back.", "Only the nearest neighbours are listed, so longer bonds may be left out. HSE06 often makes so wide a gap too narrow, by a few tenths of an eV or, in the widest, by over 2 eV, so levels may lie further from one edge or both than is given, and one just inside the true gap may be missed. The edges' error also passes into the formation energies of charged states, and of those with a shallow or localised carrier."], "on_the_method": {"known_error": "Twenty donors' levels were 0.15 eV from measured ones on average, but the seven deeper than 0.1 eV were 0.4 off and the worst 1.4; formation energies were 0.5 eV off for Schottky and Frenkel pairs, nearly all in halides, and a like calculation of neutral oxygen vacancies was 0.8 eV off."}}, "run_times": {"this_property": ["Our DFT code, r²SCAN single point (12 atoms, 36 k-points): 7 s on 4 vCPUs (AMD EPYC).", "Our DFT code, HSE06 single point with band energies (12 atoms, 36 k-points, bands at 1 k-point): 30 s on 16 vCPUs (AMD EPYC).", "Our DFT code, r²SCAN single point with band energies (12 atoms, 4×4×4 k-mesh, bands at 4 k-points): 8 s on 4 vCPUs (AMD EPYC).", "Our DFT code, r²SCAN DFPT Γ-point phonons, permittivity and Born charges with their ground state (12 atoms, 36 k-points, further k-points of its own for the field's response): 26 s on 16 vCPUs (AMD EPYC).", "pydefect, finite-size charge corrections, 23 runs: 2 to 4 s each on 4 vCPUs, summing to 64 s.", "Its runs, timed or not, include those on the perfect crystal, and any on an element, but not those behind its hull of competing phases."]}}